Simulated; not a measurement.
{"formula": "Cu3Fe4CmO12", "space_group": "Im-3", "property": "magnetic ground state among collinear orders", "method": {"name": "r²SCAN+U (U = 3 eV on Cu and 2.5 eV on Fe)", "program": "dft", "known_error": "On oxides and halides with a U in our tests, it told rightly whether a magnet has a net moment or is an antiferromagnet in 158 of 184, missed measured ordered moments by 0.3 μB on average, and gave an order to 10 of 11 that really have none."}, "notes": ["The moments are spins alone, and a site's is that within a sphere whose radius is about 0.4 of its atom's shortest bond.", "The values with spin–orbit coupling rest on a further run, with no atom moved and the spins started along c. All the others leave it out.", "Nearly all the compounds of Cm from which the hull is built are copies of like elements' compounds, so a missing competing phase is likelier than usual.", "In our tests on oxides, the gap in r²SCAN with a U missed measured ones by 0.5 eV on average, and was about as often too wide as too narrow.", "With spin–orbit coupling a gap in r²SCAN+U is usually too narrow, so it needn't be nearer the real one than the gap without."], "caution": "Some of these results are doubtful; see the notes after them.", "values": {"magnetic_order": "antiferromagnetic", "kind_of_order_is_decided_in_this_method": true, "net_moment_μB_per_formula_unit": 0.0, "site_moments_μB": {"Fe": [3.91, -3.91], "Cm": [6.59, -6.59]}, "with_spin_orbit": {"sizes_of_spin_moments_μB": {"Fe": 3.9, "Cm": 6.39}}, "without_it_on_the_same_k_points": {"sizes_of_spin_moments_μB": {"Fe": 3.91, "Cm": 6.59}}, "list_of_orders": [{"order": "the ground state's order (spins opposed in half of the Cm–Fe pairs at 3.21 Å and all of the Fe–Fe pairs at 3.71 Å)", "energy_meV_per_magnetic_atom": -163}, {"order": "spins opposed in half of the Cm–Fe pairs at 3.21 Å and 2/3 of the Fe–Fe pairs at 3.71 Å", "energy_meV_per_magnetic_atom": -119}, {"order": "spins opposed in 3/4 of the Cm–Fe pairs at 3.21 Å and half of the Fe–Fe pairs at 3.71 Å", "energy_meV_per_magnetic_atom": -97}, {"order": "Cm opposed to Fe (spins opposed in all of the Cm–Fe pairs at 3.21 Å and none of the Fe–Fe pairs at 3.71 Å)", "energy_meV_per_magnetic_atom": -21}, {"order": "parallel spins", "energy_meV_per_magnetic_atom": 0}]}, "structure": {"cell": {"a": 7.4}, "sites": [["Cu", "6b", 0, 0.5, 0.5], ["Fe", "8c", 0.25, 0.25, 0.25], ["Cm", "2a", 0, 0, 0], ["O", "24g", 0, 0.1665, 0.3099]], "relaxed_in": "r²SCAN+U (U = 3 eV on Cu and 2.5 eV on Fe)", "starting_structure": "a guess, made by putting other elements into another crystal's structure, with its cell estimated from like compounds, by learned potentials and a fit to DFT's volumes"}, "ground_state": {"method": "r²SCAN+U", "program": "dft", "energy_above_hull_meV_per_atom": 30}, "notes_on_the_results": {"notes": ["By their coarse meshes of k-points, the list's energies can be several meV off.", "Spins are opposed in half of the Cm–Fe pairs at 3.20 Å and in all of the Fe–Fe pairs at 3.70 Å. The spins form (111) layers 1.1 Å apart, two up and two down.", "This is the lowest state found from 29 collinear starts. The list's distances and energies, per Fe or Cm atom, are from rougher runs with fewer k-points, on the structure relaxed from parallel spins. With the two compared states relaxed and with the full k-points, this state lies 165 meV per Fe or Cm atom below parallel spins. The list leaves out further states, from −87 up. In the list, the states at −97, −21 and 0 are metals.", "The electrons with a U may settle in several states, and this is the lowest that a search found in this cell.", "The ground state's band edges weren't searched for again with spin–orbit coupling, so its gap with that may be too wide."]}}